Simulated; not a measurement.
{"formula": "InSb2Se4Br", "space_group": "C2/m", "property": "relaxed structure and ground state", "method": {"name": "r²SCAN", "program": "dft", "spin_orbit_shift_from": {"band gap": "r²SCAN+SOC", "formation energy": "r²SCAN+SOC"}, "in_general": "The crystal is relaxed with density functional theory in a plane-wave PAW code, using r²SCAN, a meta-GGA functional, with spin. DFT starts from a learned potential's guess (PET-MAD or PET-OMat) where that lies near the starting structure, and from the starting structure too where the guess goes far. A few collinear magnetic orders are tried wherever a moment survives, and the relaxation keeps the starting symmetry unless such an order lowers it. All this is at 0 K, for perfectly ordered crystals, without zero-point energy, spin–orbit coupling, a Hubbard U or long-range dispersion forces."}, "values": {"volume_Å3_per_atom": 28.83, "density_g_per_cm3": 5.43, "formation_energy_eV_per_atom": -0.506, "cohesive_energy_eV_per_atom": 2.87, "band_gap_eV": 1.33, "least_direct_gap_eV": 1.4, "formation_energy_with_spin_orbit_eV_per_atom": -0.5, "band_gap_with_spin_orbit_eV": 1.27, "magnetic_order": "none"}, "structure": {"cell": {"a": 21.327, "b": 4.02, "c": 12.341, "beta": 119.34}, "sites": [["In", "4i", 0.1649, 0, 0.4401], ["Sb", "4i", 0.2047, 0, 0.0901], ["Sb", "4i", 0.4536, 0, 0.2199], ["Se", "4i", 0.0381, 0, 0.2175], ["Se", "4i", 0.1805, 0, 0.8618], ["Se", "4i", 0.2891, 0, 0.6541], ["Se", "4i", 0.3997, 0, 0.9783], ["Br", "4i", 0.3929, 0, 0.4697]], "relaxed_in": "r²SCAN", "starting_structure": "a measured one from the Crystallography Open Database", "before_relaxation": {"space_group": "C2/m", "cell": {"a": 20.772, "b": 4.002, "c": 11.939, "beta": 118.14}, "sites": [["In", "4i", 0.1627, 0, 0.44], ["Sb", "4i", 0.2023, 0, 0.092], ["Sb", "4i", 0.4529, 0, 0.2226], ["Se", "4i", 0.0384, 0, 0.2147], ["Se", "4i", 0.1798, 0, 0.859], ["Se", "4i", 0.2879, 0, 0.6554], ["Se", "4i", 0.4028, 0, 0.9772], ["Br", "4i", 0.3956, 0, 0.4654]]}}, "measured": ["Measured at an unlisted temperature: a = 20.772 Å, b = 4.002 Å, c = 11.939 Å and β = 118.14° (Wang and Hwu, Chemistry of Materials, 2007; COD 4001461). The relaxed volume is 5.4% larger. In the measured cell, the relaxed fractional coordinates put every atom within 0.10 Å of its measured place."], "notes_on_the_results": {"notes": ["Relaxed InSb₂Se₄Br: space group C2/m, 16 atoms in the primitive cell, 28.83 Å³ per atom, 5.43 g/cm³", "Neighbours: In has 4 Se (1 at 2.67, 2 at 2.73 and 1 at 2.75 Å) and 2 Br at 2.85 Å [InSe₄Br₂ octahedron, angles 88 to 95°]. Sb1 has 5 Se (1 at 2.60, 2 at 2.81 and 2 at 2.99 Å) [SbSe₅ square pyramid]. Sb2 has 5 Se (1 at 2.62, 2 at 2.71 and 2 at 3.23 Å). Se1 has 2 Sb at 2.71 Å and 1 In at 2.75 Å. Se2 has 5 Sb (1 at 2.60, 2 at 2.99 and 2 at 3.23 Å). Se3 has 3 In (1 at 2.67 and 2 at 2.73 Å). Se4 has 3 Sb (1 at 2.62 and 2 at 2.81 Å). Br has 2 In at 2.85 Å (90° apart). The shortest In–In distance is 3.76 Å.", "The strongest bonds, judged by their lengths, form layers, and the shortest contact between those is Se–Se at 3.51 Å.", "Formation energy: −0.506 eV per atom, from tetragonal In (space group I4/mmm), rhombohedral Sb (space group R-3m), trigonal Se (space group P3_121) and solid Br₂ (space group Cmce).", "Magnetism: no moments survive from a start with parallel spins.", "Band gap (r²SCAN): 1.33 eV, indirect, from a point near k = (0.52, 0, 0.03) to a point near k = (0.67, 0, −0.5). At their nearest, the two edges' k-points lie 0.29 Å⁻¹ apart. The least direct gap is 1.40 eV, at a point near k = (0.52, 0, 0.03). Here k is in the reciprocal axes of the conventional cell.", "Band gap in r²SCAN, with spin–orbit coupling: 1.27 eV, against 1.33 eV without it. With it the least direct gap is 1.33 eV.", "In r²SCAN the coupling raises the formation energy by 0.006 eV per atom, to −0.500."]}, "run_times": {"this_calculation": ["r²SCAN single point, 2 runs (16 atoms, 24 k-points): 22 s and 49 s (spin-polarised) on 4 vCPUs (Intel Xeon).", "r²SCAN relaxation, 2 runs (16 atoms): 13 s (81 k-points, 6 steps) and 18 s (24 k-points, 10 steps) on 16 vCPUs (AMD EPYC).", "r²SCAN single point with band energies, 2 runs (16 atoms, 24 k-points): 17 s (bands at 33 k-points) and 19 s (bands at 65 k-points) on 16 vCPUs.", "r²SCAN+SOC single point with band energies (16 atoms, 24 k-points, bands at 12 k-points): 15 s on 16 vCPUs (AMD EPYC).", "Together these used 27 vCPU-minutes."]}}